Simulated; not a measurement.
{"formula": "CaYNi2P2", "space_group": "P-3m1", "property": "plasma frequency and Fermi velocity", "method": {"name": "r²SCAN", "program": "The DFT code and BoltzTraP2 26.3.1", "known_error": "In our tests on 28 metals, its plasma frequencies missed the measured ones by 13% in the median and were mostly too high, most of all in the magnets Fe and FeSn, at 1.7 and 2.6 times the measured."}, "notes": ["BoltzTraP2 interpolated the bands from 568 irreducible k-points. The sums over the Fermi surface are at 300 K, without spin–orbit coupling. The plasma frequency is Drude's, unscreened. All electrons are taken to have one mean free path λ, which isn't calculated. Correlations that make electrons heavier are left out."], "values": {"plasma_frequency_eV": 3.78, "rms_fermi_velocity_1e5_m_per_s": 5.98, "resistivity_times_mean_free_path_1e-16_ohm_m2": 21.7, "lowest_plasma_frequency_eV": 0.56, "highest_plasma_frequency_eV": 4.61, "resistivity_times_mean_free_path_along_best_axis_1e-16_ohm_m2": 14.6, "resistivity_times_mean_free_path_along_worst_axis_1e-16_ohm_m2": 747}, "structure": {"cell": {"a": 3.86, "c": 8.023}, "sites": [["Ca", "1a", 0, 0, 0], ["Y", "1b", 0, 0, 0.5], ["Ni", "2d", "1/3", "2/3", 0.2601], ["P", "2d", "1/3", "2/3", 0.743]], "relaxed_in": "r²SCAN", "starting_structure": "a calculated one from the Alexandria database"}, "ground_state": {"method": "r²SCAN", "program": "dft", "energy_above_hull_meV_per_atom": 0, "magnetic_order": "none"}, "notes_on_the_results": {"notes": ["The plasma frequency is 4.61 eV in the ab plane and 0.56 along c, with a root mean square of 3.78. On their own k-mesh, these sums have 0.26 states per eV and atom at the Fermi level.", "The resistivity times λ is 14.6 × 10⁻¹⁶ Ω m² in the ab plane and 747 along c, with a harmonic mean of 21.7."]}, "run_times": {"this_property": ["r²SCAN single point with band energies, 2 runs (6 atoms, 500 k-points): 10 s (bands at 100 k-points) and 10 s (bands at 237 k-points) on 4 vCPUs (AMD EPYC).", "r²SCAN single point with band energies, 3 runs (6 atoms, 500 k-points): from 7 s (bands at 320 k-points) to 9 s (bands at 568 k-points) on 16 vCPUs (AMD EPYC), summing to 23 s.", "BoltzTraP2, band interpolation and Boltzmann transport, 3 runs (6 atoms, 5 bands): from 8 s (100 irreducible k-points) to 9 s (568 irreducible k-points) on 4 vCPUs (AMD EPYC), summing to 25 s.", "Together these used 9.1 vCPU-minutes."]}}